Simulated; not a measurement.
{"material": "NiSi on GaAs(110)", "family": "semiconductors under one contact", "design": {"semiconductor": "GaAs", "face": "(110)", "contact": "NiSi"}, "name": "NiSi on GaAs(110)", "semiconductor": "GaAs", "semiconductor_face": "(110)", "contact": "NiSi", "contact_structure": "MnP type", "contact_space_group": "Pnma", "spin": "none, so any magnetic order is left out", "terminating_element": null, "segregated_element": null, "method": "Periodic cells of alternating semiconductor and contact, each with two interfaces and its own orientation of the contact, which takes the strain. The learned potential PET-MAD chose each cell's endings and arrangement. Our DFT code then relaxed all but the semiconductor's middle in r²SCAN (PAW, 480 eV). A barrier joins r²SCAN's Fermi level to the bulk's HSE06 band edges through the electrostatic potential in that middle, with spin–orbit coupling in the valence edge. It and the interface energy are means of the cell's two interfaces. The interface energy is against the bulk semiconductor and the strained contact, whose strain energy is the learned potential's, at the chemical potentials given, which are in the middle of any range that is left free, and against the pure element for any added atoms. That with no reservoir has each cell at the potentials that favour it least, of those that the two crystals allow. A relaxation has settled once its forces are under 0.12 eV/Å and the next step promises under 0.03 eV, or once they are under 0.35 eV/Å and two steps have gained under 0.03 eV.", "check_against_measurements": {"summary": "The calculated electron barriers were compared with 84 published values, for cleanly laid metals and a few silicides on 16 semiconductors, and their difference between two semiconductors under one contact was 0.42 eV off (root mean square), or 0.38 eV without two partly finished cases. Diamond, SiC, GaN and ZnO were then set aside, as their barriers had been 0.6 to 1.2 eV off in separate checks of changing the contact, and on the other eleven it was 0.30 eV off, against 0.58 eV for predicting none, with barriers that were 0.16 eV too low on average, and nearly 0.4 eV on ZnS, ZnTe and CdTe. The difference between two contacts on one III–V crystal was worse than predicting none, and so was that between two nitrides or other such compounds on Si or Ge. On Ge, counting a later comparison, six of the seven contacts that were calculated under 0.35 eV measure 0.49 to 0.60. The ordered alloys, InAs, GaSb, AlSb, AlP, BP, BAs, BeTe, CdSe, the polar faces of CdS, compound contacts on any of these but Si and Ge, hole barriers, interface energies and the effect of changing the face are unchecked.", "properties": {"electron barrier": {"bar": "missed, with an error in a change of 0.42 eV, against a bar of 0.40 and 1.50 for predicting no change, once two partly finished cases are counted", "least_change_taken_as_resolved": "0.45 eV"}}, "failed": {"a barrier's change between two contacts on one III–V crystal": "an error in a change of 0.22 eV, against a bar of 0.40 and 0.17 for predicting no change", "a barrier's change between two nitrides or other such compounds on Si or Ge": "an error in a change of 0.36 eV, against a bar of 0.40 and 0.26 for predicting no change"}}, "notes": ["arsenic's chemical potential is against its layers as r²SCAN relaxed them, which lie much further apart than in grey arsenic", "every interface is clean and at 0 K; the search lets the outer 3 to 4 Å of each crystal mix, which for a reactive metal can take up most or all of the contact, as that may be only 11 Å thick", "the search is short and can miss the lowest arrangement, and the barriers have no image lowering or band bending", "the k-mesh is shifted to leave out the zone's centre, so states at a band's very edge aren't sampled; a negative barrier means that the Fermi level lies in the band, and its size is rough", "VASP supplied the band edges' small steps from the k-mesh to the true extrema, and the spin–orbit shift"], "electron_barrier_eV": 0.6, "hole_barrier_eV": 0.63, "hse06_band_gap_eV": 1.23, "interface_energy_J_per_m2": 1.26, "interface_energy_with_no_reservoir_J_per_m2": 1.58, "values_are": "means over the cells", "cells_without_a_result": 0, "barrier_standard_error_eV": 0.07, "barrier_standard_error_is": "from the 0.14 eV by which such a contact's cells usually scatter", "chemical_potentials_against_the_elements_eV": {"Ga": -0.45, "As": -0.45, "Ni": -0.48, "Si": -0.48}, "cells": [{"contact_face": "(110)", "contact_strains_percent": [1.8, -1.5], "area_angstrom2": 68.2, "formula": "As42Ga42Ni38Si32", "electron_barrier_eV": 0.64, "hole_barrier_eV": 0.59, "interface_energy_J_per_m2": 1.17, "k_mesh": [6, 2, 1], "largest_force_eV_per_angstrom": 0.04, "relaxation_settled": true, "thickest_mixed_layer_angstrom": 0.0, "contact_atoms": 70, "contact_atoms_over_3.6_angstrom_from_the_semiconductors": 40, "structure_from_the_learned_potential": {"lattice_angstrom": [[0.0, 5.671, 0.0], [-12.029, 0.0, 0.0], [-4.562, -0.004, 39.979]], "species": ["Ni", "Ni", "Ni", "Ni", "Si", "Si", "Si", "Si", "Ni", "Ni", "Ni", "Ni", "Si", "Si", "Si", "Si", "Ni", "Ni", "Ni", "Ni", "Ni", "Ga", "As", "As", "Ga", "Ga", "As", "As", "Ga", "As", "Ga", "As", "Ga", "Ga", "Ga", "Ga", "As", "As", "As", "Ga", "As", "Ga", "As", "Ga", "As", "Ga", "As", "Ga", "As", "Ga", "As", "Ga", "As", "Ga", "As", "Ga", "As", "Ga", "As", "Ga", "As", "Ga", "As", "Ga", "As", "Ga", "As", "Ga", "As", "Ga", "As", "Ga", "As", "Ga", "As", "Ga", "As", "Ga", "As", "Ga", "As", "As", "As", "As", "Ga", "Ga", "Ga", "Ga", "As", "Ga", "Ga", "As", "As", "Ga", "As", "As", "Ga", "As", "Ga", "As", "Ga", "Ga", "As", "As", "Ga", "Ni", "Ni", "Ni", "Ni", "Ni", "Si", "Si", "Si", "Si", "Ni", "Ni", "Ni", "Ni", "Si", "Si", "Si", "Si", "Ni", "Ni", "Ni", "Ni", "Si", "Si", "Si", "Si", "Ni", "Ni", "Ni", "Ni", "Si", "Si", "Si", "Si", "Ni", "Ni", "Ni", "Ni", "Si", "Si", "Si", "Si", "Ni", "Ni", "Ni", "Ni", "Si", "Si", "Si", "Si"], "cartesian_positions_angstrom": [[-6.439, 2.977, -16.254], [-0.427, 2.866, -16.2], [-3.492, 5.727, -16.192], [-9.515, 5.762, -16.137], [-10.28, 3.568, -15.706], [-4.237, 3.535, -15.71], [-1.854, 4.382, -15.348], [-7.808, 4.492, -15.197], [-8.592, 2.295, -14.963], [-2.561, 2.205, -14.876], [-5.662, 5.125, -14.924], [-11.72, 5.025, -14.715], [-0.474, 1.463, -14.376], [-6.297, 1.687, -14.404], [-10.062, 0.864, -13.958], [-4.034, 0.734, -13.967], [-11.032, 2.822, -13.599], [-9.425, 4.444, -13.614], [-1.902, 5.713, -13.506], [-4.597, 2.864, -13.501], [-7.812, 0.505, -13.42], [-2.131, 2.626, -12.419], [-0.274, 4.375, -12.37], [-3.836, 4.691, -12.284], [-9.171, 2.368, -12.141], [-6.391, 2.439, -12.012], [-7.812, 4.475, -11.867], [-2.012, 1.483, -10.163], [-0.007, 5.681, -10.201], [-9.996, 1.405, -10.029], [-3.995, 5.715, -10.034], [-6.047, 1.363, -9.886], [-8.065, 5.631, -9.757], [-1.976, 2.828, -8.066], [-10.082, 2.826, -8.021], [-5.967, 2.86, -7.978], [-0.01, 4.301, -8.105], [-3.971, 4.26, -8.052], [-8.032, 4.151, -7.894], [0.0, 0.0, -6.015], [-2.005, 1.418, -6.015], [-8.019, 0.0, -6.015], [-10.024, 1.418, -6.015], [-4.01, 0.0, -6.015], [-6.015, 1.418, -6.015], [-10.024, 2.835, -4.01], [0.0, 4.253, -4.01], [-6.015, 2.835, -4.01], [-8.019, 4.253, -4.01], [-2.005, 2.835, -4.01], [-4.01, 4.253, -4.01], [-8.019, 0.0, -2.005], [-10.024, 1.418, -2.005], [-4.01, 0.0, -2.005], [-6.015, 1.418, -2.005], [0.0, 0.0, -2.005], [-2.005, 1.418, -2.005], [-6.015, 2.835, 0.0], [-8.019, 4.253, 0.0], [-2.005, 2.835, 0.0], [-4.01, 4.253, 0.0], [-10.024, 2.835, 0.0], [-12.029, 4.253, 0.0], [-4.01, 0.0, 2.005], [-6.015, 1.418, 2.005], [0.0, 0.0, 2.005], [-2.005, 1.418, 2.005], [-8.019, 0.0, 2.005], [-10.024, 1.418, 2.005], [-2.005, 2.835, 4.01], [-4.01, 4.253, 4.01], [-10.024, 2.835, 4.01], [-12.029, 4.253, 4.01], [-6.015, 2.835, 4.01], [-8.019, 4.253, 4.01], [0.0, 0.0, 6.015], [-2.005, 1.418, 6.015], [-8.019, 0.0, 6.015], [-10.024, 1.418, 6.015], [-4.01, 0.0, 6.015], [-6.015, 1.418, 6.015], [-0.023, 4.236, 7.996], [-7.988, 4.246, 8.017], [-4.023, 4.276, 8.068], [-10.013, 2.865, 7.972], [-2.037, 2.834, 8.03], [-5.997, 2.817, 8.049], [-0.039, 5.69, 9.955], [-10.014, 1.335, 9.866], [-7.976, 5.662, 10.018], [-4.038, 5.678, 10.111], [-2.037, 1.425, 10.063], [-6.013, 1.46, 10.134], [-9.983, 2.788, 11.751], [-11.992, 4.203, 11.879], [-8.054, 4.237, 12.028], [-2.008, 2.88, 12.043], [-3.998, 4.311, 12.187], [-6.014, 2.851, 12.218], [-10.244, 1.638, 13.863], [-11.66, 5.272, 14.012], [-8.871, 5.212, 14.133], [-2.176, 1.861, 14.294], [-5.75, 1.538, 14.378], [-3.888, 5.465, 14.433], [-10.238, 3.345, 15.412], [-1.429, 5.7, 15.503], [-4.12, 2.873, 15.516], [-7.023, 5.659, 15.608], [-8.635, 1.608, 15.619], [-1.992, 3.572, 15.975], [-7.996, 3.701, 15.96], [-11.756, 4.519, 16.405], [-5.55, 4.299, 16.375], [-6.336, 2.191, 16.718], [-0.366, 2.289, 16.929], [-3.464, 5.039, 16.883], [-9.465, 5.132, 16.965], [-10.252, 1.659, 17.2], [-4.177, 1.545, 17.358], [-1.792, 0.698, 17.715], [-7.778, 0.733, 17.71], [-8.54, 2.927, 18.138], [-2.535, 2.891, 18.197], [-5.602, 5.698, 18.205], [-11.617, 5.81, 18.256], [-6.326, 3.47, 18.69], [-0.332, 3.594, 18.761], [-3.917, 4.426, 19.114], [-9.936, 4.456, 19.09], [-4.626, 2.22, 19.61], [-10.669, 2.265, 19.539], [-1.715, 5.099, 19.666], [-7.709, 5.071, 19.581], [-2.442, 1.606, 20.129], [-8.451, 1.625, 20.051], [-6.033, 0.69, 20.463], [-0.016, 0.735, 20.515], [-6.756, 2.891, 20.953], [-0.761, 2.927, 20.997], [-3.832, 5.725, 21.032], [-9.827, 5.762, 20.985], [-4.558, 3.526, 21.52], [-10.573, 3.571, 21.464], [-2.14, 4.458, 21.93], [-8.149, 4.442, 21.854], [-2.88, 2.234, 22.403], [-8.874, 2.264, 22.317], [-11.949, 5.099, 22.442], [-5.963, 5.054, 22.376], [-0.655, 1.617, 22.89], [-6.675, 1.589, 22.87], [-4.265, 0.632, 23.293], [-10.258, 0.757, 23.22]]}, "structure_relaxed_in_r2scan": {"lattice_angstrom": [[0.0, 5.671, 0.0], [-12.029, 0.0, 0.0], [-4.49, -0.001, 39.996]], "species": ["Ni", "Ni", "Ni", "Ni", "Si", "Si", "Si", "Si", "Ni", "Ni", "Ni", "Ni", "Si", "Si", "Si", "Si", "Ni", "Ni", "Ni", "Ni", "Ni", "Ga", "As", "As", "Ga", "Ga", "As", "As", "Ga", "As", "Ga", "As", "Ga", "Ga", "Ga", "Ga", "As", "As", "As", "Ga", "As", "Ga", "As", "Ga", "As", "Ga", "As", "Ga", "As", "Ga", "As", "Ga", "As", "Ga", "As", "Ga", "As", "Ga", "As", "Ga", "As", "Ga", "As", "Ga", "As", "Ga", "As", "Ga", "As", "Ga", "As", "Ga", "As", "Ga", "As", "Ga", "As", "Ga", "As", "Ga", "As", "As", "As", "As", "Ga", "Ga", "Ga", "Ga", "As", "Ga", "Ga", "As", "As", "Ga", "As", "As", "Ga", "As", "Ga", "As", "Ga", "Ga", "As", "As", "Ga", "Ni", "Ni", "Ni", "Ni", "Ni", "Si", "Si", "Si", "Si", "Ni", "Ni", "Ni", "Ni", "Si", "Si", "Si", "Si", "Ni", "Ni", "Ni", "Ni", "Si", "Si", "Si", "Si", "Ni", "Ni", "Ni", "Ni", "Si", "Si", "Si", "Si", "Ni", "Ni", "Ni", "Ni", "Si", "Si", "Si", "Si", "Ni", "Ni", "Ni", "Ni", "Si", "Si", "Si", "Si"], "cartesian_positions_angstrom": [[-6.442, 2.968, -16.227], [-0.439, 2.859, -16.2], [-3.498, 5.737, -16.192], [-9.524, 5.755, -16.135], [-10.279, 3.554, -15.714], [-4.221, 3.526, -15.732], [-1.837, 4.406, -15.361], [-7.798, 4.519, -15.188], [-8.582, 2.31, -14.948], [-2.543, 2.224, -14.869], [-5.638, 5.126, -14.905], [-11.709, 5.021, -14.706], [-0.463, 1.452, -14.377], [-6.308, 1.651, -14.398], [-10.052, 0.876, -13.957], [-4.01, 0.744, -13.966], [-11.017, 2.825, -13.64], [-9.417, 4.464, -13.614], [-1.899, 5.714, -13.498], [-4.613, 2.862, -13.536], [-7.834, 0.539, -13.359], [-2.136, 2.617, -12.418], [-0.251, 4.344, -12.366], [-3.854, 4.686, -12.305], [-9.225, 2.406, -12.118], [-6.413, 2.402, -12.032], [-7.8, 4.469, -11.85], [-2.014, 1.475, -10.153], [-0.006, 5.664, -10.218], [-10.005, 1.402, -10.007], [-4.008, 5.714, -10.044], [-6.055, 1.369, -9.872], [-8.065, 5.645, -9.753], [-1.98, 2.826, -8.068], [-10.083, 2.832, -8.016], [-5.969, 2.863, -7.975], [-0.014, 4.303, -8.1], [-3.976, 4.266, -8.049], [-8.032, 4.157, -7.894], [0.0, 0.0, -6.015], [-2.005, 1.418, -6.015], [-8.019, 0.0, -6.015], [-10.024, 1.418, -6.015], [-4.01, 0.0, -6.015], [-6.015, 1.418, -6.015], [-10.024, 2.835, -4.01], [0.0, 4.253, -4.01], [-6.015, 2.835, -4.01], [-8.019, 4.253, -4.01], [-2.005, 2.835, -4.01], [-4.01, 4.253, -4.01], [-8.019, 0.0, -2.005], [-10.024, 1.418, -2.005], [-4.01, 0.0, -2.005], [-6.015, 1.418, -2.005], [0.0, 0.0, -2.005], [-2.005, 1.418, -2.005], [-6.015, 2.835, 0.0], [-8.019, 4.253, 0.0], [-2.005, 2.835, 0.0], [-4.01, 4.253, 0.0], [-10.024, 2.835, 0.0], [-12.029, 4.253, 0.0], [-4.01, 0.0, 2.005], [-6.015, 1.418, 2.005], [0.0, 0.0, 2.005], [-2.005, 1.418, 2.005], [-8.019, 0.0, 2.005], [-10.024, 1.418, 2.005], [-2.005, 2.835, 4.01], [-4.01, 4.253, 4.01], [-10.024, 2.835, 4.01], [-12.029, 4.253, 4.01], [-6.015, 2.835, 4.01], [-8.019, 4.253, 4.01], [0.0, 0.0, 6.015], [-2.005, 1.418, 6.015], [-8.019, 0.0, 6.015], [-10.024, 1.418, 6.015], [-4.01, 0.0, 6.015], [-6.015, 1.418, 6.015], [-0.026, 4.235, 7.99], [-7.989, 4.248, 8.014], [-4.023, 4.278, 8.061], [-10.015, 2.866, 7.971], [-2.039, 2.832, 8.032], [-5.998, 2.818, 8.052], [-0.042, 5.694, 9.949], [-10.019, 1.338, 9.862], [-7.978, 5.67, 10.014], [-4.039, 5.675, 10.11], [-2.038, 1.428, 10.062], [-6.012, 1.464, 10.13], [-9.99, 2.802, 11.742], [-11.991, 4.211, 11.86], [-8.057, 4.239, 12.005], [-2.005, 2.884, 12.049], [-4.006, 4.306, 12.172], [-6.025, 2.838, 12.235], [-10.264, 1.633, 13.842], [-11.649, 5.237, 14.029], [-8.838, 5.243, 14.113], [-2.169, 1.857, 14.31], [-5.782, 1.503, 14.371], [-3.885, 5.463, 14.426], [-10.233, 3.375, 15.351], [-1.421, 5.7, 15.538], [-4.139, 2.877, 15.502], [-7.055, 5.661, 15.642], [-8.657, 1.628, 15.615], [-2.031, 3.586, 15.967], [-8.02, 3.711, 15.956], [-11.76, 4.481, 16.395], [-5.579, 4.286, 16.375], [-6.365, 2.185, 16.706], [-0.41, 2.288, 16.902], [-3.501, 5.058, 16.869], [-9.492, 5.143, 16.947], [-10.28, 1.68, 17.182], [-4.211, 1.566, 17.361], [-1.829, 0.692, 17.732], [-7.8, 0.721, 17.712], [-8.558, 2.92, 18.132], [-2.556, 2.902, 18.189], [-5.614, 5.694, 18.198], [-11.64, 5.802, 18.221], [-6.332, 3.448, 18.69], [-0.346, 3.572, 18.749], [-3.915, 4.458, 19.115], [-9.932, 4.476, 19.083], [-4.614, 2.228, 19.627], [-10.668, 2.26, 19.528], [-1.7, 5.097, 19.683], [-7.688, 5.069, 19.612], [-2.428, 1.612, 20.116], [-8.444, 1.627, 20.046], [-6.015, 0.69, 20.462], [0.008, 0.719, 20.517], [-6.745, 2.89, 20.941], [-0.746, 2.92, 20.993], [-3.81, 5.725, 21.049], [-9.809, 5.756, 20.996], [-4.541, 3.525, 21.53], [-10.562, 3.553, 21.472], [-2.111, 4.463, 21.946], [-8.126, 4.449, 21.875], [-2.865, 2.233, 22.377], [-8.851, 2.263, 22.308], [-11.914, 5.096, 22.46], [-5.939, 5.065, 22.365], [-0.618, 1.643, 22.908], [-6.636, 1.627, 22.878], [-4.216, 0.609, 23.302], [-10.203, 0.735, 23.241]]}}, {"contact_face": "(100)", "contact_strains_percent": [1.8, -4.2], "area_angstrom2": 91.0, "formula": "As52Ga52Ni60Si50", "electron_barrier_eV": 0.51, "hole_barrier_eV": 0.72, "interface_energy_J_per_m2": 1.26, "k_mesh": [6, 2, 1], "largest_force_eV_per_angstrom": 0.101, "relaxation_settled": true, "thickest_mixed_layer_angstrom": 0.0, "contact_atoms": 110, "contact_atoms_over_3.6_angstrom_from_the_semiconductors": 70, "structure_from_the_learned_potential": {"lattice_angstrom": [[0.0, 5.671, 0.0], [-16.039, 0.0, 0.0], [-3.351, -2.842, 40.324]], "species": ["Ni", "Ni", "Ni", "Ni", "Ni", "Ni", "Ni", "Ni", "Ni", "Ni", "Si", "Si", "Si", "Si", "Si", "Si", "Si", "Si", "Si", "Si", "Ni", "Ni", "Ni", "Ni", "Ni", "Ni", "Ni", "Ni", "Ni", "Ni", "Ga", "Ga", "Ga", "Ga", "As", "As", "As", "As", "As", "As", "Ga", "As", "As", "Ga", "Ga", "Ga", "Ga", "Ga", "Ga", "Ga", "As", "As", "As", "As", "Ga", "As", "Ga", "As", "Ga", "As", "Ga", "As", "Ga", "As", "Ga", "As", "Ga", "As", "Ga", "As", "Ga", "As", "Ga", "As", "Ga", "As", "Ga", "As", "Ga", "As", "Ga", "As", "Ga", "As", "Ga", "As", "Ga", "As", "Ga", "As", "Ga", "As", "Ga", "As", "Ga", "As", "Ga", "As", "Ga", "As", "Ga", "As", "Ga", "As", "Ga", "As", "Ga", "As", "Ga", "As", "As", "As", "As", "As", "Ga", "Ga", "Ga", "Ga", "Ga", "Ga", "Ga", "As", "As", "Ga", "As", "As", "As", "As", "As", "As", "Ga", "Ga", "Ga", "Ga", "Ni", "Ni", "Ni", "Ni", "Ni", "Ni", "Ni", "Ni", "Ni", "Ni", "Si", "Si", "Si", "Si", "Si", "Si", "Si", "Si", "Si", "Si", "Ni", "Ni", "Ni", "Ni", "Ni", "Ni", "Ni", "Ni", "Ni", "Ni", "Si", "Si", "Si", "Si", "Si", "Si", "Si", "Si", "Si", "Si", "Ni", "Ni", "Ni", "Ni", "Ni", "Ni", "Ni", "Ni", "Ni", "Ni", "Si", "Si", "Si", "Si", "Si", "Si", "Si", "Si", "Si", "Si", "Ni", "Ni", "Ni", "Ni", "Ni", "Ni", "Ni", "Ni", "Ni", "Ni", "Si", "Si", "Si", "Si", "Si", "Si", "Si", "Si", "Si", "Si"], "cartesian_positions_angstrom": [[-10.777, 2.796, -16.362], [-1.059, 2.807, -16.302], [-13.966, 2.797, -16.307], [-4.36, 2.771, -16.227], [-7.567, 2.758, -16.226], [-12.384, 0.658, -16.275], [-9.171, 0.635, -16.228], [-2.707, 0.643, -16.202], [-15.492, 0.666, -16.212], [-5.975, 0.606, -16.116], [-2.703, 4.122, -15.382], [-9.201, 4.13, -15.384], [-12.375, 4.133, -15.408], [-15.506, 4.153, -15.324], [-5.971, 4.055, -15.225], [-10.815, 1.361, -14.595], [-1.05, 1.35, -14.528], [-13.868, 1.366, -14.519], [-4.316, 1.253, -14.492], [-7.626, 1.234, -14.467], [-10.774, 3.52, -13.851], [-1.144, 3.57, -13.827], [-12.271, 5.602, -13.77], [-4.188, 3.404, -13.7], [-7.759, 3.388, -13.692], [-2.644, 5.645, -13.696], [-9.322, 5.62, -13.687], [-15.506, 5.685, -13.683], [-13.868, 3.637, -13.673], [-5.957, 5.566, -13.562], [-5.972, 2.225, -12.497], [-2.476, 2.132, -12.444], [-9.494, 2.122, -12.427], [-14.69, 1.884, -12.228], [-7.755, 4.987, -12.14], [-4.173, 4.984, -12.129], [-12.12, 4.016, -12.088], [-15.87, 4.11, -12.036], [-9.998, 1.424, -10.092], [-1.989, 1.415, -10.081], [-11.982, 5.581, -10.142], [-5.996, 1.595, -10.019], [-14.039, 1.255, -9.993], [-0.025, 5.544, -9.97], [-7.949, 5.805, -9.84], [-4.047, 5.809, -9.831], [-14.016, 2.807, -8.045], [-10.053, 2.827, -8.044], [-1.993, 2.804, -8.037], [-6.012, 2.896, -7.973], [-12.024, 4.252, -8.054], [-8.029, 4.243, -7.994], [-3.994, 4.243, -7.991], [-0.008, 4.186, -7.974], [-12.029, 0.0, -6.015], [-14.034, 1.418, -6.015], [-8.019, 0.0, -6.015], [-10.024, 1.418, -6.015], [-4.01, 0.0, -6.015], [-6.015, 1.418, -6.015], [0.0, 0.0, -6.015], [-2.005, 1.418, -6.015], [-10.024, 2.835, -4.01], [-12.029, 4.253, -4.01], [-6.015, 2.835, -4.01], [-8.019, 4.253, -4.01], [-2.005, 2.835, -4.01], [-4.01, 4.253, -4.01], [-14.034, 2.835, -4.01], [0.0, 4.253, -4.01], [-8.019, 0.0, -2.005], [-10.024, 1.418, -2.005], [-4.01, 0.0, -2.005], [-6.015, 1.418, -2.005], [0.0, 0.0, -2.005], [-2.005, 1.418, -2.005], [-12.029, 0.0, -2.005], [-14.034, 1.418, -2.005], [-6.015, 2.835, 0.0], [-8.019, 4.253, 0.0], [-2.005, 2.835, 0.0], [-4.01, 4.253, 0.0], [-14.034, 2.835, 0.0], [0.0, 4.253, 0.0], [-10.024, 2.835, 0.0], [-12.029, 4.253, 0.0], [-4.01, 0.0, 2.005], [-6.015, 1.418, 2.005], [0.0, 0.0, 2.005], [-2.005, 1.418, 2.005], [-12.029, 0.0, 2.005], [-14.034, 1.418, 2.005], [-8.019, 0.0, 2.005], [-10.024, 1.418, 2.005], [-2.005, 2.835, 4.01], [-4.01, 4.253, 4.01], [-14.034, 2.835, 4.01], [0.0, 4.253, 4.01], [-10.024, 2.835, 4.01], [-12.029, 4.253, 4.01], [-6.015, 2.835, 4.01], [-8.019, 4.253, 4.01], [0.0, 0.0, 6.015], [-2.005, 1.418, 6.015], [-12.029, 0.0, 6.015], [-14.034, 1.418, 6.015], [-8.019, 0.0, 6.015], [-10.024, 1.418, 6.015], [-4.01, 0.0, 6.015], [-6.015, 1.418, 6.015], [-4.0, 4.187, 7.973], [-0.016, 4.243, 7.99], [-12.019, 4.244, 7.994], [-8.026, 4.25, 8.049], [-14.036, 2.896, 7.973], [-2.016, 2.804, 8.037], [-9.997, 2.826, 8.044], [-6.031, 2.81, 8.042], [-15.998, 5.808, 9.83], [-12.096, 5.805, 9.84], [-3.981, 5.541, 9.972], [-6.008, 1.25, 9.987], [-14.049, 1.594, 10.02], [-8.067, 5.579, 10.136], [-2.017, 1.412, 10.084], [-10.046, 1.424, 10.096], [-4.174, 4.105, 12.037], [-7.922, 4.016, 12.083], [-15.877, 4.979, 12.125], [-12.29, 4.99, 12.14], [-5.372, 1.884, 12.22], [-10.558, 2.128, 12.43], [-1.53, 2.134, 12.444], [-14.077, 2.22, 12.498], [-14.094, 5.564, 13.56], [-6.172, 3.64, 13.666], [-4.537, 5.684, 13.682], [-10.715, 5.614, 13.683], [-12.293, 3.387, 13.684], [-1.364, 5.642, 13.695], [-15.859, 3.402, 13.695], [-7.759, 5.605, 13.765], [-2.866, 3.572, 13.826], [-9.258, 3.517, 13.848], [-12.414, 1.229, 14.457], [-2.955, 1.352, 14.527], [-6.169, 1.37, 14.518], [-15.73, 1.251, 14.49], [-9.224, 1.357, 14.589], [-14.077, 4.05, 15.222], [-4.543, 4.151, 15.324], [-7.664, 4.132, 15.406], [-10.842, 4.121, 15.376], [-1.306, 4.117, 15.38], [-14.067, 0.601, 16.11], [-4.552, 0.663, 16.211], [-1.303, 0.639, 16.199], [-10.871, 0.629, 16.221], [-7.655, 0.655, 16.271], [-12.479, 2.753, 16.22], [-15.687, 2.767, 16.223], [-6.078, 2.794, 16.309], [-2.95, 2.805, 16.302], [-9.264, 2.792, 16.357], [-15.684, 4.983, 17.134], [-2.928, 5.018, 17.203], [-6.085, 4.978, 17.254], [-9.271, 5.003, 17.251], [-12.494, 4.953, 17.153], [-14.082, 2.107, 17.838], [-1.276, 2.162, 17.867], [-4.508, 2.134, 17.944], [-7.674, 2.139, 17.971], [-10.9, 2.132, 17.915], [-14.084, 5.614, 18.783], [-1.262, 5.639, 18.779], [-4.506, 5.633, 18.861], [-7.68, 5.626, 18.885], [-10.908, 5.62, 18.834], [-15.673, 3.466, 18.828], [-2.893, 3.477, 18.872], [-6.089, 3.474, 18.944], [-9.295, 3.465, 18.919], [-12.509, 3.461, 18.861], [-15.688, 1.288, 19.745], [-2.873, 1.289, 19.776], [-6.095, 1.294, 19.868], [-9.303, 1.281, 19.826], [-12.499, 1.286, 19.791], [-14.093, 4.115, 20.493], [-1.261, 4.13, 20.456], [-4.483, 4.122, 20.549], [-7.708, 4.121, 20.576], [-10.896, 4.121, 20.528], [-14.1, 0.629, 21.399], [-1.266, 0.638, 21.379], [-4.462, 0.641, 21.452], [-7.722, 0.629, 21.492], [-10.884, 0.625, 21.456], [-15.716, 2.79, 21.436], [-2.85, 2.797, 21.463], [-6.096, 2.803, 21.543], [-9.312, 2.778, 21.536], [-12.488, 2.784, 21.483], [-15.721, 4.973, 22.353], [-2.848, 4.968, 22.382], [-6.083, 4.996, 22.456], [-9.315, 4.941, 22.482], [-12.494, 4.965, 22.402], [-14.122, 2.166, 23.069], [-1.27, 2.14, 23.072], [-4.429, 2.181, 23.122], [-7.712, 2.144, 23.187], [-10.9, 2.117, 23.166]]}, "structure_relaxed_in_r2scan": {"lattice_angstrom": [[0.0, 5.671, 0.0], [-16.039, 0.0, 0.0], [-3.366, -2.846, 40.311]], "species": ["Ni", "Ni", "Ni", "Ni", "Ni", "Ni", "Ni", "Ni", "Ni", "Ni", "Si", "Si", "Si", "Si", "Si", "Si", "Si", "Si", "Si", "Si", "Ni", "Ni", "Ni", "Ni", "Ni", "Ni", "Ni", "Ni", "Ni", "Ni", "Ga", "Ga", "Ga", "Ga", "As", "As", "As", "As", "As", "As", "Ga", "As", "As", "Ga", "Ga", "Ga", "Ga", "Ga", "Ga", "Ga", "As", "As", "As", "As", "Ga", "As", "Ga", "As", "Ga", "As", "Ga", "As", "Ga", "As", "Ga", "As", "Ga", "As", "Ga", "As", "Ga", "As", "Ga", "As", "Ga", "As", "Ga", "As", "Ga", "As", "Ga", "As", "Ga", "As", "Ga", "As", "Ga", "As", "Ga", "As", "Ga", "As", "Ga", "As", "Ga", "As", "Ga", "As", "Ga", "As", "Ga", "As", "Ga", "As", "Ga", "As", "Ga", "As", "Ga", "As", "As", "As", "As", "As", "Ga", "Ga", "Ga", "Ga", "Ga", "Ga", "Ga", "As", "As", "Ga", "As", "As", "As", "As", "As", "As", "Ga", "Ga", "Ga", "Ga", "Ni", "Ni", "Ni", "Ni", "Ni", "Ni", "Ni", "Ni", "Ni", "Ni", "Si", "Si", "Si", "Si", "Si", "Si", "Si", "Si", "Si", "Si", "Ni", "Ni", "Ni", "Ni", "Ni", "Ni", "Ni", "Ni", "Ni", "Ni", "Si", "Si", "Si", "Si", "Si", "Si", "Si", "Si", "Si", "Si", "Ni", "Ni", "Ni", "Ni", "Ni", "Ni", "Ni", "Ni", "Ni", "Ni", "Si", "Si", "Si", "Si", "Si", "Si", "Si", "Si", "Si", "Si", "Ni", "Ni", "Ni", "Ni", "Ni", "Ni", "Ni", "Ni", "Ni", "Ni", "Si", "Si", "Si", "Si", "Si", "Si", "Si", "Si", "Si", "Si"], "cartesian_positions_angstrom": [[-10.79, 2.803, -16.338], [-1.031, 2.811, -16.287], [-13.944, 2.81, -16.297], [-4.373, 2.76, -16.198], [-7.54, 2.752, -16.208], [-12.385, 0.667, -16.266], [-9.162, 0.644, -16.201], [-2.708, 0.637, -16.175], [-15.44, 0.678, -16.206], [-5.974, 0.609, -16.093], [-2.695, 4.1, -15.351], [-9.179, 4.132, -15.369], [-12.373, 4.14, -15.332], [-15.483, 4.183, -15.33], [-5.967, 4.069, -15.205], [-10.833, 1.376, -14.555], [-1.03, 1.336, -14.523], [-13.824, 1.393, -14.478], [-4.317, 1.245, -14.438], [-7.609, 1.235, -14.422], [-10.719, 3.536, -13.834], [-1.088, 3.544, -13.828], [-12.286, 5.606, -13.712], [-4.205, 3.401, -13.702], [-7.739, 3.387, -13.699], [-2.638, 5.634, -13.696], [-9.31, 5.638, -13.693], [-15.472, 5.71, -13.695], [-13.931, 3.627, -13.677], [-5.954, 5.564, -13.545], [-5.971, 2.216, -12.489], [-2.498, 2.135, -12.472], [-9.449, 2.11, -12.432], [-14.775, 1.894, -12.234], [-7.782, 4.967, -12.138], [-4.159, 4.957, -12.124], [-12.153, 3.938, -12.1], [-15.898, 4.196, -12.026], [-10.002, 1.422, -10.095], [-2.019, 1.434, -10.09], [-12.006, 5.585, -10.204], [-6.008, 1.577, -10.017], [-14.069, 1.272, -9.989], [-0.051, 5.563, -9.948], [-7.965, 5.785, -9.826], [-4.054, 5.794, -9.821], [-14.015, 2.817, -8.056], [-10.068, 2.825, -8.057], [-2.004, 2.805, -8.042], [-6.019, 2.89, -7.981], [-12.033, 4.276, -8.071], [-8.04, 4.232, -7.98], [-3.999, 4.238, -7.978], [-0.015, 4.189, -7.961], [-12.029, 0.0, -6.015], [-14.034, 1.418, -6.015], [-8.019, 0.0, -6.015], [-10.024, 1.418, -6.015], [-4.01, 0.0, -6.015], [-6.015, 1.418, -6.015], [0.0, 0.0, -6.015], [-2.005, 1.418, -6.015], [-10.024, 2.835, -4.01], [-12.029, 4.253, -4.01], [-6.015, 2.835, -4.01], [-8.019, 4.253, -4.01], [-2.005, 2.835, -4.01], [-4.01, 4.253, -4.01], [-14.034, 2.835, -4.01], [0.0, 4.253, -4.01], [-8.019, 0.0, -2.005], [-10.024, 1.418, -2.005], [-4.01, 0.0, -2.005], [-6.015, 1.418, -2.005], [0.0, 0.0, -2.005], [-2.005, 1.418, -2.005], [-12.029, 0.0, -2.005], [-14.034, 1.418, -2.005], [-6.015, 2.835, 0.0], [-8.019, 4.253, 0.0], [-2.005, 2.835, 0.0], [-4.01, 4.253, 0.0], [-14.034, 2.835, 0.0], [0.0, 4.253, 0.0], [-10.024, 2.835, 0.0], [-12.029, 4.253, 0.0], [-4.01, 0.0, 2.005], [-6.015, 1.418, 2.005], [0.0, 0.0, 2.005], [-2.005, 1.418, 2.005], [-12.029, 0.0, 2.005], [-14.034, 1.418, 2.005], [-8.019, 0.0, 2.005], [-10.024, 1.418, 2.005], [-2.005, 2.835, 4.01], [-4.01, 4.253, 4.01], [-14.034, 2.835, 4.01], [0.0, 4.253, 4.01], [-10.024, 2.835, 4.01], [-12.029, 4.253, 4.01], [-6.015, 2.835, 4.01], [-8.019, 4.253, 4.01], [0.0, 0.0, 6.015], [-2.005, 1.418, 6.015], [-12.029, 0.0, 6.015], [-14.034, 1.418, 6.015], [-8.019, 0.0, 6.015], [-10.024, 1.418, 6.015], [-4.01, 0.0, 6.015], [-6.015, 1.418, 6.015], [-3.993, 4.188, 7.961], [-0.01, 4.237, 7.978], [-12.008, 4.231, 7.98], [-8.015, 4.273, 8.068], [-14.03, 2.889, 7.982], [-2.005, 2.803, 8.044], [-9.981, 2.824, 8.057], [-6.031, 2.816, 8.056], [-15.993, 5.791, 9.822], [-12.082, 5.784, 9.827], [-3.958, 5.559, 9.95], [-5.979, 1.268, 9.987], [-14.039, 1.575, 10.019], [-8.042, 5.582, 10.2], [-1.989, 1.43, 10.092], [-10.045, 1.42, 10.095], [-4.147, 4.186, 12.027], [-7.891, 3.938, 12.099], [-15.885, 4.954, 12.126], [-12.26, 4.962, 12.138], [-5.274, 1.886, 12.233], [-10.592, 2.105, 12.434], [-1.507, 2.128, 12.474], [-14.073, 2.212, 12.49], [-14.086, 5.558, 13.547], [-6.114, 3.621, 13.676], [-4.57, 5.704, 13.695], [-10.731, 5.632, 13.693], [-12.303, 3.381, 13.699], [-1.366, 5.63, 13.699], [-15.839, 3.396, 13.702], [-7.754, 5.6, 13.715], [-2.913, 3.54, 13.83], [-9.318, 3.528, 13.837], [-12.431, 1.23, 14.423], [-2.974, 1.331, 14.524], [-6.216, 1.388, 14.48], [-15.724, 1.238, 14.439], [-9.208, 1.368, 14.558], [-14.075, 4.061, 15.207], [-4.558, 4.177, 15.33], [-7.665, 4.134, 15.336], [-10.86, 4.124, 15.37], [-1.307, 4.095, 15.354], [-14.065, 0.601, 16.094], [-4.6, 0.671, 16.208], [-1.295, 0.63, 16.178], [-10.878, 0.636, 16.203], [-7.652, 0.659, 16.268], [-12.5, 2.746, 16.209], [-15.668, 2.753, 16.2], [-6.094, 2.802, 16.299], [-2.971, 2.804, 16.289], [-9.25, 2.795, 16.34], [-15.679, 4.987, 17.127], [-2.936, 5.037, 17.178], [-6.116, 4.982, 17.266], [-9.269, 5.012, 17.219], [-12.496, 4.967, 17.153], [-14.083, 2.122, 17.832], [-1.276, 2.167, 17.834], [-4.522, 2.148, 17.938], [-7.687, 2.15, 17.962], [-10.899, 2.14, 17.884], [-14.086, 5.618, 18.783], [-1.274, 5.641, 18.769], [-4.497, 5.633, 18.855], [-7.717, 5.626, 18.89], [-10.892, 5.627, 18.832], [-15.696, 3.474, 18.826], [-2.884, 3.482, 18.852], [-6.109, 3.48, 18.953], [-9.31, 3.474, 18.908], [-12.484, 3.472, 18.861], [-15.687, 1.285, 19.726], [-2.876, 1.289, 19.774], [-6.102, 1.283, 19.858], [-9.316, 1.286, 19.839], [-12.5, 1.288, 19.775], [-14.088, 4.121, 20.473], [-1.263, 4.118, 20.457], [-4.488, 4.124, 20.542], [-7.717, 4.12, 20.587], [-10.904, 4.123, 20.537], [-14.093, 0.638, 21.405], [-1.255, 0.644, 21.362], [-4.481, 0.646, 21.462], [-7.708, 0.638, 21.488], [-10.921, 0.636, 21.451], [-15.687, 2.79, 21.424], [-2.868, 2.798, 21.461], [-6.092, 2.805, 21.545], [-9.318, 2.782, 21.53], [-12.512, 2.791, 21.48], [-15.716, 4.984, 22.352], [-2.843, 4.982, 22.377], [-6.09, 5.0, 22.48], [-9.322, 4.956, 22.48], [-12.505, 4.974, 22.428], [-14.135, 2.173, 23.093], [-1.249, 2.145, 23.05], [-4.431, 2.199, 23.137], [-7.727, 2.149, 23.187], [-10.909, 2.129, 23.16]]}}, {"contact_face": "(001)", "contact_strains_percent": [3.7, -3.8], "area_angstrom2": 68.2, "formula": "As39Ga39Ni40Si32", "electron_barrier_eV": 0.69, "hole_barrier_eV": 0.53, "interface_energy_J_per_m2": 1.27, "k_mesh": [4, 4, 1], "largest_force_eV_per_angstrom": 0.069, "relaxation_settled": true, "thickest_mixed_layer_angstrom": 0.0, "contact_atoms": 72, "contact_atoms_over_3.6_angstrom_from_the_semiconductors": 39, "structure_from_the_learned_potential": {"lattice_angstrom": [[4.01, 5.671, 0.0], [-8.019, 5.671, 0.0], [3.657, 0.629, 38.238]], "species": ["Ni", "Ni", "Ni", "Ni", "Si", "Si", "Si", "Si", "Si", "Si", "Si", "Si", "Ni", "Ni", "Ni", "Ni", "Ni", "Ni", "Ni", "Ni", "As", "Ga", "As", "Ga", "As", "As", "As", "As", "Ga", "Ga", "Ga", "Ga", "Ga", "Ga", "As", "As", "As", "Ga", "As", "Ga", "As", "Ga", "As", "Ga", "As", "Ga", "As", "Ga", "As", "Ga", "As", "Ga", "As", "Ga", "As", "Ga", "As", "Ga", "As", "Ga", "As", "Ga", "As", "Ga", "As", "Ga", "As", "Ga", "As", "Ga", "As", "Ga", "As", "Ga", "As", "Ga", "As", "Ga", "As", "As", "As", "As", "Ga", "Ga", "Ga", "Ga", "Ga", "Ga", "As", "As", "As", "As", "As", "Ga", "Ga", "As", "Ga", "Ga", "Ni", "Ni", "Ni", "Ni", "Ni", "Ni", "Ni", "Ni", "Si", "Si", "Si", "Si", "Si", "Si", "Si", "Si", "Ni", "Ni", "Ni", "Ni", "Ni", "Ni", "Ni", "Ni", "Si", "Si", "Si", "Si", "Si", "Si", "Si", "Si", "Ni", "Ni", "Ni", "Ni", "Ni", "Ni", "Ni", "Ni", "Si", "Si", "Si", "Si", "Si", "Si", "Si", "Si", "Ni", "Ni", "Ni", "Ni"], "cartesian_positions_angstrom": [[-0.986, 4.452, -15.868], [0.861, 7.058, -15.817], [-3.048, 10.003, -15.758], [-5.029, 7.174, -15.748], [-3.05, 3.644, -15.45], [-7.254, 6.622, -15.301], [-5.315, 9.485, -15.226], [-1.349, 6.667, -15.072], [0.232, 3.383, -14.32], [-1.823, 9.05, -14.087], [2.139, 6.367, -14.068], [-3.795, 6.399, -13.997], [0.058, 5.665, -13.726], [-6.006, 5.628, -13.618], [0.3, 8.201, -13.607], [-4.002, 8.652, -13.585], [-2.226, 4.673, -13.598], [0.056, 1.418, -13.247], [1.939, 4.24, -13.096], [-1.956, 7.157, -12.913], [-4.22, 4.488, -12.366], [-5.769, 7.694, -12.28], [-3.963, 10.626, -12.266], [-1.748, 2.6, -12.168], [-0.064, 4.45, -11.822], [-2.046, 7.163, -10.337], [2.008, 7.141, -9.976], [-5.957, 7.047, -9.931], [-4.0, 11.374, -9.924], [-3.945, 5.673, -9.926], [-0.065, 5.856, -9.824], [-2.029, 8.418, -8.153], [-5.997, 8.54, -7.997], [-1.989, 2.863, -7.987], [-4.025, 4.187, -8.01], [-3.989, 9.897, -8.004], [0.007, 4.266, -7.981], [-4.01, 5.671, -6.015], [-2.005, 7.088, -6.015], [0.0, 0.0, -6.015], [-6.015, 7.088, -6.015], [0.0, 5.671, -6.015], [-2.005, 1.418, -6.015], [-2.005, 8.506, -4.01], [-4.01, 4.253, -4.01], [2.005, 2.835, -4.01], [-4.01, 9.924, -4.01], [-2.005, 2.835, -4.01], [0.0, 4.253, -4.01], [-4.01, 5.671, -2.005], [-2.005, 7.088, -2.005], [0.0, 0.0, -2.005], [-6.015, 7.088, -2.005], [0.0, 5.671, -2.005], [-2.005, 1.418, -2.005], [-2.005, 8.506, 0.0], [-4.01, 4.253, 0.0], [2.005, 2.835, 0.0], [-4.01, 9.924, 0.0], [-2.005, 2.835, 0.0], [0.0, 4.253, 0.0], [-4.01, 5.671, 2.005], [-2.005, 7.088, 2.005], [0.0, 0.0, 2.005], [-6.015, 7.088, 2.005], [0.0, 5.671, 2.005], [-2.005, 1.418, 2.005], [-2.005, 8.506, 4.01], [-4.01, 4.253, 4.01], [2.005, 2.835, 4.01], [-4.01, 9.924, 4.01], [-2.005, 2.835, 4.01], [0.0, 4.253, 4.01], [-4.01, 5.671, 6.015], [-2.005, 7.088, 6.015], [0.0, 0.0, 6.015], [-6.015, 7.088, 6.015], [0.0, 5.671, 6.015], [-2.005, 1.418, 6.015], [-3.979, 4.262, 7.999], [-4.05, 9.869, 8.011], [0.014, 4.274, 8.045], [-1.991, 8.571, 7.953], [-1.976, 2.861, 7.994], [-6.046, 8.437, 8.109], [-3.992, 5.723, 9.95], [0.006, 5.815, 9.975], [-4.036, 11.228, 10.029], [-2.026, 7.235, 9.958], [2.065, 7.11, 9.984], [-6.054, 6.972, 10.188], [0.218, 4.276, 11.922], [-3.214, 4.74, 12.052], [-1.717, 2.711, 12.066], [-2.265, 8.416, 12.138], [-4.233, 10.001, 12.292], [-6.144, 7.009, 12.771], [0.004, 6.804, 13.127], [1.81, 3.66, 13.459], [-4.378, 3.428, 13.544], [-2.329, 6.362, 13.541], [-0.348, 0.632, 13.576], [-2.411, 10.485, 13.963], [-4.23, 7.91, 13.993], [-0.326, 4.795, 14.193], [-2.211, 2.098, 14.287], [-4.234, 5.558, 14.463], [0.02, 2.587, 14.662], [1.893, 5.508, 14.76], [-2.066, 8.258, 14.796], [-5.59, 8.708, 15.62], [-7.596, 5.798, 15.672], [-1.67, 5.843, 15.67], [-3.658, 3.043, 15.71], [-5.402, 6.406, 16.242], [-1.371, 3.58, 16.253], [-3.417, 9.222, 16.299], [0.575, 6.399, 16.314], [2.614, 4.98, 16.927], [-1.411, 7.793, 16.968], [0.652, 2.143, 16.87], [-3.422, 4.996, 16.881], [0.374, 4.425, 17.479], [-3.645, 7.256, 17.496], [-1.625, 1.625, 17.417], [-5.627, 4.432, 17.446], [-0.07, 6.86, 18.518], [-4.085, 9.699, 18.497], [-2.075, 4.055, 18.438], [-6.072, 6.882, 18.468], [-2.314, 6.319, 19.079], [1.688, 3.498, 19.07], [-4.3, 3.502, 19.054], [-0.302, 0.673, 18.975], [-0.318, 4.897, 19.711], [-4.326, 7.748, 19.706], [-2.306, 2.104, 19.654], [-6.294, 4.903, 19.641], [1.914, 5.51, 20.2], [-2.046, 8.276, 20.24], [-0.104, 2.609, 20.234], [-4.081, 5.453, 20.284], [-1.629, 5.843, 21.307], [-5.682, 8.692, 21.287], [-3.62, 3.009, 21.272], [-7.622, 5.84, 21.146], [0.6, 6.398, 21.883], [-3.398, 9.23, 21.737], [-1.394, 3.562, 21.893], [-5.415, 6.415, 21.841]]}, "structure_relaxed_in_r2scan": {"lattice_angstrom": [[4.01, 5.671, 0.0], [-8.019, 5.671, 0.0], [3.7, 0.607, 38.252]], "species": ["Ni", "Ni", "Ni", "Ni", "Si", "Si", "Si", "Si", "Si", "Si", "Si", "Si", "Ni", "Ni", "Ni", "Ni", "Ni", "Ni", "Ni", "Ni", "As", "Ga", "As", "Ga", "As", "As", "As", "As", "Ga", "Ga", "Ga", "Ga", "Ga", "Ga", "As", "As", "As", "Ga", "As", "Ga", "As", "Ga", "As", "Ga", "As", "Ga", "As", "Ga", "As", "Ga", "As", "Ga", "As", "Ga", "As", "Ga", "As", "Ga", "As", "Ga", "As", "Ga", "As", "Ga", "As", "Ga", "As", "Ga", "As", "Ga", "As", "Ga", "As", "Ga", "As", "Ga", "As", "Ga", "As", "As", "As", "As", "Ga", "Ga", "Ga", "Ga", "Ga", "Ga", "As", "As", "As", "As", "As", "Ga", "Ga", "As", "Ga", "Ga", "Ni", "Ni", "Ni", "Ni", "Ni", "Ni", "Ni", "Ni", "Si", "Si", "Si", "Si", "Si", "Si", "Si", "Si", "Ni", "Ni", "Ni", "Ni", "Ni", "Ni", "Ni", "Ni", "Si", "Si", "Si", "Si", "Si", "Si", "Si", "Si", "Ni", "Ni", "Ni", "Ni", "Ni", "Ni", "Ni", "Ni", "Si", "Si", "Si", "Si", "Si", "Si", "Si", "Si", "Ni", "Ni", "Ni", "Ni"], "cartesian_positions_angstrom": [[-1.016, 4.454, -15.866], [0.839, 7.082, -15.814], [-3.074, 10.04, -15.766], [-5.068, 7.189, -15.732], [-3.091, 3.677, -15.44], [-7.302, 6.651, -15.261], [-5.352, 9.53, -15.228], [-1.371, 6.666, -15.049], [0.229, 3.412, -14.343], [-1.835, 9.054, -14.114], [2.129, 6.379, -14.078], [-3.813, 6.413, -13.998], [0.035, 5.665, -13.7], [-6.042, 5.64, -13.612], [0.286, 8.207, -13.614], [-4.023, 8.678, -13.618], [-2.238, 4.668, -13.609], [0.039, 1.468, -13.205], [1.944, 4.267, -13.104], [-2.002, 7.18, -12.908], [-4.231, 4.494, -12.378], [-5.742, 7.721, -12.266], [-3.954, 10.606, -12.252], [-1.81, 2.605, -12.155], [-0.005, 4.36, -11.787], [-2.023, 7.162, -10.339], [2.014, 7.121, -9.969], [-5.93, 7.034, -9.927], [-3.976, 11.361, -9.925], [-3.906, 5.674, -9.909], [-0.062, 5.829, -9.829], [-2.018, 8.411, -8.148], [-5.987, 8.533, -7.995], [-1.98, 2.853, -7.984], [-4.013, 4.182, -8.004], [-3.977, 9.9, -7.995], [0.017, 4.256, -7.976], [-4.01, 5.671, -6.015], [-2.005, 7.088, -6.015], [0.0, 0.0, -6.015], [-6.015, 7.088, -6.015], [0.0, 5.671, -6.015], [-2.005, 1.418, -6.015], [-2.005, 8.506, -4.01], [-4.01, 4.253, -4.01], [2.005, 2.835, -4.01], [-4.01, 9.924, -4.01], [-2.005, 2.835, -4.01], [0.0, 4.253, -4.01], [-4.01, 5.671, -2.005], [-2.005, 7.088, -2.005], [0.0, 0.0, -2.005], [-6.015, 7.088, -2.005], [0.0, 5.671, -2.005], [-2.005, 1.418, -2.005], [-2.005, 8.506, 0.0], [-4.01, 4.253, 0.0], [2.005, 2.835, 0.0], [-4.01, 9.924, 0.0], [-2.005, 2.835, 0.0], [0.0, 4.253, 0.0], [-4.01, 5.671, 2.005], [-2.005, 7.088, 2.005], [0.0, 0.0, 2.005], [-6.015, 7.088, 2.005], [0.0, 5.671, 2.005], [-2.005, 1.418, 2.005], [-2.005, 8.506, 4.01], [-4.01, 4.253, 4.01], [2.005, 2.835, 4.01], [-4.01, 9.924, 4.01], [-2.005, 2.835, 4.01], [0.0, 4.253, 4.01], [-4.01, 5.671, 6.015], [-2.005, 7.088, 6.015], [0.0, 0.0, 6.015], [-6.015, 7.088, 6.015], [0.0, 5.671, 6.015], [-2.005, 1.418, 6.015], [-3.981, 4.251, 7.972], [-4.062, 9.888, 8.016], [0.005, 4.281, 8.043], [-2.007, 8.578, 7.937], [-1.978, 2.845, 8.002], [-6.06, 8.447, 8.104], [-4.021, 5.741, 9.881], [-0.03, 5.784, 9.998], [-4.055, 11.235, 10.06], [-2.043, 7.225, 9.912], [2.029, 7.106, 9.989], [-6.069, 6.989, 10.17], [0.175, 4.245, 11.968], [-3.315, 4.774, 11.98], [-1.844, 2.789, 12.043], [-2.262, 8.354, 12.12], [-4.212, 9.993, 12.338], [-6.106, 7.007, 12.757], [0.012, 6.817, 13.076], [1.799, 3.642, 13.484], [-4.38, 3.443, 13.534], [-2.316, 6.328, 13.548], [-0.321, 0.647, 13.578], [-2.387, 10.514, 14.0], [-4.235, 7.89, 14.019], [-0.256, 4.845, 14.235], [-2.208, 2.074, 14.278], [-4.2, 5.541, 14.503], [0.012, 2.607, 14.662], [1.929, 5.509, 14.764], [-2.056, 8.248, 14.788], [-5.578, 8.7, 15.642], [-7.604, 5.801, 15.674], [-1.66, 5.846, 15.669], [-3.659, 3.05, 15.67], [-5.4, 6.381, 16.242], [-1.364, 3.559, 16.256], [-3.4, 9.222, 16.287], [0.593, 6.393, 16.311], [2.632, 4.97, 16.94], [-1.394, 7.799, 16.983], [0.656, 2.141, 16.885], [-3.398, 4.981, 16.9], [0.381, 4.423, 17.473], [-3.65, 7.257, 17.478], [-1.628, 1.619, 17.431], [-5.625, 4.436, 17.453], [-0.046, 6.852, 18.503], [-4.06, 9.683, 18.482], [-2.06, 4.042, 18.451], [-6.061, 6.871, 18.464], [-2.309, 6.326, 19.062], [1.696, 3.501, 19.061], [-4.308, 3.503, 19.058], [-0.299, 0.666, 18.967], [-0.307, 4.901, 19.719], [-4.324, 7.746, 19.702], [-2.308, 2.1, 19.675], [-6.297, 4.906, 19.654], [1.942, 5.492, 20.227], [-2.032, 8.263, 20.253], [-0.084, 2.598, 20.248], [-4.06, 5.45, 20.281], [-1.619, 5.85, 21.296], [-5.675, 8.689, 21.284], [-3.624, 3.018, 21.284], [-7.623, 5.848, 21.155], [0.621, 6.405, 21.869], [-3.384, 9.217, 21.735], [-1.389, 3.55, 21.888], [-5.382, 6.418, 21.836]]}}, {"contact_face": "(010)", "contact_strains_percent": [4.7, 1.8], "area_angstrom2": 91.0, "formula": "As56Ga56Ni48Si46", "electron_barrier_eV": 0.54, "hole_barrier_eV": 0.68, "interface_energy_J_per_m2": 1.34, "k_mesh": [6, 2, 1], "largest_force_eV_per_angstrom": 0.058, "relaxation_settled": true, "thickest_mixed_layer_angstrom": 0.0, "contact_atoms": 94, "contact_atoms_over_3.6_angstrom_from_the_semiconductors": 64, "structure_from_the_learned_potential": {"lattice_angstrom": [[0.0, 5.671, 0.0], [-16.039, 0.0, 0.0], [7.562, -0.01, 40.97]], "species": ["Si", "Si", "Si", "Si", "Si", "Si", "Ni", "Ni", "Ni", "Ni", "Ni", "Ni", "Ni", "Ni", "Ni", "Si", "Si", "Ni", "Ni", "Si", "Ni", "Si", "Si", "Si", "Ni", "Ni", "Ni", "Ni", "Ni", "Si", "Si", "Si", "Ni", "Si", "Si", "Ga", "As", "Ga", "As", "Ga", "As", "Ga", "As", "As", "Ga", "As", "Ga", "Ga", "As", "Ga", "As", "As", "As", "As", "As", "Ga", "Ga", "Ga", "Ga", "Ga", "Ga", "Ga", "Ga", "As", "As", "As", "As", "Ga", "As", "Ga", "As", "Ga", "As", "Ga", "As", "Ga", "As", "Ga", "As", "Ga", "As", "Ga", "As", "Ga", "As", "Ga", "As", "Ga", "As", "Ga", "As", "Ga", "As", "Ga", "As", "Ga", "As", "Ga", "As", "Ga", "As", "Ga", "As", "Ga", "As", "Ga", "As", "Ga", "As", "Ga", "As", "Ga", "As", "Ga", "As", "Ga", "As", "Ga", "As", "Ga", "As", "Ga", "As", "As", "As", "As", "As", "Ga", "Ga", "Ga", "Ga", "Ga", "Ga", "As", "Ga", "Ga", "As", "As", "As", "As", "Ga", "As", "As", "Ga", "Ga", "As", "Ga", "Si", "Si", "Si", "Ni", "Si", "Si", "Ni", "Ni", "Ni", "Ni", "Ni", "Si", "Si", "Si", "Ni", "Ni", "Si", "Ni", "Si", "Si", "Ni", "Ni", "Ni", "Ni", "Ni", "Ni", "Ni", "Ni", "Ni", "Si", "Si", "Si", "Si", "Si", "Si", "Si", "Si", "Si", "Ni", "Ni", "Ni", "Si", "Si", "Si", "Ni", "Ni", "Ni", "Ni", "Ni", "Ni", "Si", "Si", "Si", "Ni", "Ni", "Ni", "Si", "Si", "Si"], "cartesian_positions_angstrom": [[-6.441, 2.946, -19.169], [-11.776, 2.927, -19.158], [-1.055, 2.905, -19.117], [-9.079, 0.897, -19.152], [-14.467, 0.908, -19.081], [-3.714, 0.882, -19.116], [-10.829, 5.075, -19.152], [-2.803, 4.405, -19.119], [-5.454, 5.075, -19.142], [-13.508, 4.395, -19.069], [-8.169, 4.398, -19.067], [-0.143, 5.062, -18.977], [-5.42, 1.59, -17.713], [-2.718, 2.283, -17.663], [-10.753, 1.547, -17.658], [-7.064, 5.781, -17.58], [-12.494, 5.787, -17.542], [-13.38, 2.233, -17.508], [-8.081, 2.23, -17.518], [-9.868, 3.692, -17.533], [-0.12, 1.559, -17.479], [-1.922, 5.813, -17.471], [-15.151, 3.633, -17.45], [-4.516, 3.69, -17.507], [-8.155, 4.398, -16.221], [-0.245, 5.008, -16.155], [-2.915, 4.348, -16.139], [-13.445, 4.39, -16.103], [-10.864, 5.101, -16.083], [-14.521, 0.821, -16.03], [-9.088, 0.845, -16.052], [-6.409, 2.895, -16.006], [-5.522, 5.036, -15.987], [-11.697, 2.942, -15.965], [-1.232, 2.9, -15.935], [-3.743, 5.708, -14.388], [-10.574, 1.553, -14.31], [-7.49, 5.318, -14.228], [-5.856, 1.454, -14.158], [-12.356, 5.365, -14.103], [-1.857, 1.598, -13.974], [-0.087, 5.557, -13.857], [-14.137, 1.334, -13.758], [-3.978, 4.377, -12.163], [-10.054, 2.779, -12.112], [-7.993, 4.175, -12.126], [-5.907, 2.849, -12.056], [-2.061, 2.886, -11.935], [-12.017, 4.223, -11.986], [-14.052, 2.901, -11.895], [-0.048, 4.222, -11.87], [-9.994, 1.391, -10.084], [-5.996, 1.41, -10.066], [-2.043, 1.423, -9.985], [-14.026, 1.406, -9.971], [-7.99, 5.641, -10.094], [-4.011, 5.646, -10.055], [-12.017, 5.675, -10.006], [-0.02, 5.717, -9.952], [-10.002, 2.822, -8.042], [-6.016, 2.822, -8.031], [-2.023, 2.846, -7.997], [-14.027, 2.851, -7.994], [-8.009, 4.257, -8.054], [-4.025, 4.254, -8.032], [-12.008, 4.245, -8.02], [-0.006, 4.25, -7.995], [-12.029, 0.0, -6.015], [-14.034, 1.418, -6.015], [-8.019, 0.0, -6.015], [-10.024, 1.418, -6.015], [-4.01, 0.0, -6.015], [-6.015, 1.418, -6.015], [0.0, 0.0, -6.015], [-2.005, 1.418, -6.015], [-10.024, 2.835, -4.01], [-12.029, 4.253, -4.01], [-6.015, 2.835, -4.01], [-8.019, 4.253, -4.01], [-2.005, 2.835, -4.01], [-4.01, 4.253, -4.01], [-14.034, 2.835, -4.01], [0.0, 4.253, -4.01], [-8.019, 0.0, -2.005], [-10.024, 1.418, -2.005], [-4.01, 0.0, -2.005], [-6.015, 1.418, -2.005], [0.0, 0.0, -2.005], [-2.005, 1.418, -2.005], [-12.029, 0.0, -2.005], [-14.034, 1.418, -2.005], [-6.015, 2.835, 0.0], [-8.019, 4.253, 0.0], [-2.005, 2.835, 0.0], [-4.01, 4.253, 0.0], [-14.034, 2.835, 0.0], [0.0, 4.253, 0.0], [-10.024, 2.835, 0.0], [-12.029, 4.253, 0.0], [-4.01, 0.0, 2.005], [-6.015, 1.418, 2.005], [0.0, 0.0, 2.005], [-2.005, 1.418, 2.005], [-12.029, 0.0, 2.005], [-14.034, 1.418, 2.005], [-8.019, 0.0, 2.005], [-10.024, 1.418, 2.005], [-2.005, 2.835, 4.01], [-4.01, 4.253, 4.01], [-14.034, 2.835, 4.01], [0.0, 4.253, 4.01], [-10.024, 2.835, 4.01], [-12.029, 4.253, 4.01], [-6.015, 2.835, 4.01], [-8.019, 4.253, 4.01], [0.0, 0.0, 6.015], [-2.005, 1.418, 6.015], [-12.029, 0.0, 6.015], [-14.034, 1.418, 6.015], [-8.019, 0.0, 6.015], [-10.024, 1.418, 6.015], [-4.01, 0.0, 6.015], [-6.015, 1.418, 6.015], [-8.028, 4.236, 7.989], [-3.968, 4.252, 7.996], [-0.015, 4.249, 8.045], [-12.06, 4.235, 8.066], [-5.994, 2.882, 7.968], [-10.042, 2.841, 8.006], [-1.997, 2.808, 8.039], [-14.058, 2.805, 8.058], [-7.999, 5.74, 9.904], [-3.943, 5.725, 9.938], [-5.961, 1.384, 9.88], [-0.102, 5.685, 10.036], [-12.004, 5.613, 10.101], [-10.04, 1.384, 9.983], [-14.058, 1.344, 10.104], [-2.027, 1.546, 10.153], [-7.919, 4.16, 11.756], [-5.922, 2.727, 11.86], [-4.152, 4.438, 11.975], [-0.154, 4.291, 12.14], [-9.708, 2.531, 12.095], [-14.567, 2.479, 12.209], [-11.49, 4.385, 12.301], [-2.264, 2.88, 12.38], [-4.784, 5.731, 13.936], [-10.353, 5.772, 13.952], [-15.644, 5.723, 13.994], [-0.493, 2.193, 13.978], [-7.534, 3.654, 14.029], [-12.968, 3.672, 14.046], [-11.189, 2.261, 14.07], [-8.604, 1.549, 14.092], [-3.099, 1.512, 14.123], [-5.773, 2.167, 14.154], [-13.9, 1.56, 14.204], [-1.501, 0.849, 15.496], [-6.906, 0.791, 15.446], [-4.093, 2.97, 15.464], [-5.896, 4.388, 15.475], [-13.975, 5.06, 15.507], [-12.188, 0.85, 15.518], [-8.676, 5.06, 15.503], [-9.562, 2.943, 15.53], [-14.992, 2.938, 15.569], [-11.302, 4.376, 15.643], [-3.297, 5.111, 15.656], [-0.596, 4.418, 15.7], [-5.871, 2.222, 16.973], [-13.883, 1.555, 17.053], [-8.548, 1.552, 17.059], [-0.562, 2.231, 17.134], [-3.211, 1.562, 17.11], [-11.227, 2.233, 17.14], [-2.3, 3.71, 17.108], [-7.591, 3.732, 17.073], [-12.977, 3.726, 17.14], [-4.959, 5.736, 17.111], [-10.282, 5.757, 17.145], [-15.612, 5.774, 17.158], [-4.247, 2.871, 18.676], [-9.515, 2.892, 18.68], [-14.878, 2.873, 18.688], [-0.584, 4.373, 18.649], [-5.954, 4.377, 18.682], [-11.26, 4.374, 18.681], [-1.565, 0.875, 18.691], [-6.872, 0.929, 18.645], [-12.228, 0.893, 18.716], [-3.297, 5.071, 18.686], [-8.58, 5.078, 18.667], [-13.949, 5.083, 18.722], [-3.233, 1.537, 20.277], [-8.538, 1.542, 20.276], [-13.907, 1.538, 20.31], [-2.266, 3.726, 20.243], [-7.624, 3.766, 20.314], [-12.928, 3.711, 20.269], [-5.918, 2.243, 20.292], [-11.197, 2.236, 20.277], [-0.544, 2.247, 20.237], [-4.98, 5.727, 20.279], [-10.243, 5.706, 20.286], [-15.651, 5.709, 20.271]]}, "structure_relaxed_in_r2scan": {"lattice_angstrom": [[0.0, 5.671, 0.0], [-16.039, 0.0, 0.0], [7.557, -0.002, 40.975]], "species": ["Si", "Si", "Si", "Si", "Si", "Si", "Ni", "Ni", "Ni", "Ni", "Ni", "Ni", "Ni", "Ni", "Ni", "Si", "Si", "Ni", "Ni", "Si", "Ni", "Si", "Si", "Si", "Ni", "Ni", "Ni", "Ni", "Ni", "Si", "Si", "Si", "Ni", "Si", "Si", "Ga", "As", "Ga", "As", "Ga", "As", "Ga", "As", "As", "Ga", "As", "Ga", "Ga", "As", "Ga", "As", "As", "As", "As", "As", "Ga", "Ga", "Ga", "Ga", "Ga", "Ga", "Ga", "Ga", "As", "As", "As", "As", "Ga", "As", "Ga", "As", "Ga", "As", "Ga", "As", "Ga", "As", "Ga", "As", "Ga", "As", "Ga", "As", "Ga", "As", "Ga", "As", "Ga", "As", "Ga", "As", "Ga", "As", "Ga", "As", "Ga", "As", "Ga", "As", "Ga", "As", "Ga", "As", "Ga", "As", "Ga", "As", "Ga", "As", "Ga", "As", "Ga", "As", "Ga", "As", "Ga", "As", "Ga", "As", "Ga", "As", "Ga", "As", "As", "As", "As", "As", "Ga", "Ga", "Ga", "Ga", "Ga", "Ga", "As", "Ga", "Ga", "As", "As", "As", "As", "Ga", "As", "As", "Ga", "Ga", "As", "Ga", "Si", "Si", "Si", "Ni", "Si", "Si", "Ni", "Ni", "Ni", "Ni", "Ni", "Si", "Si", "Si", "Ni", "Ni", "Si", "Ni", "Si", "Si", "Ni", "Ni", "Ni", "Ni", "Ni", "Ni", "Ni", "Ni", "Ni", "Si", "Si", "Si", "Si", "Si", "Si", "Si", "Si", "Si", "Ni", "Ni", "Ni", "Si", "Si", "Si", "Ni", "Ni", "Ni", "Ni", "Ni", "Ni", "Si", "Si", "Si", "Ni", "Ni", "Ni", "Si", "Si", "Si"], "cartesian_positions_angstrom": [[-6.48, 2.933, -19.15], [-11.773, 2.909, -19.165], [-1.037, 2.89, -19.096], [-9.083, 0.907, -19.158], [-14.464, 0.918, -19.063], [-3.712, 0.869, -19.089], [-10.837, 5.055, -19.164], [-2.788, 4.403, -19.12], [-5.462, 5.051, -19.129], [-13.501, 4.398, -19.073], [-8.203, 4.392, -19.059], [-0.138, 5.053, -18.951], [-5.445, 1.57, -17.72], [-2.697, 2.27, -17.659], [-10.754, 1.538, -17.656], [-7.098, 5.779, -17.581], [-12.49, 5.789, -17.546], [-13.366, 2.226, -17.489], [-8.094, 2.222, -17.494], [-9.864, 3.674, -17.522], [-0.11, 1.552, -17.454], [-1.904, 5.812, -17.461], [-15.128, 3.623, -17.42], [-4.521, 3.64, -17.52], [-8.143, 4.408, -16.208], [-0.236, 5.002, -16.155], [-2.939, 4.368, -16.171], [-13.403, 4.396, -16.104], [-10.884, 5.07, -16.111], [-14.506, 0.798, -16.015], [-9.135, 0.831, -16.062], [-6.439, 2.862, -15.987], [-5.535, 4.998, -16.033], [-11.685, 2.916, -15.955], [-1.24, 2.915, -15.937], [-3.762, 5.729, -14.428], [-10.556, 1.588, -14.278], [-7.45, 5.29, -14.215], [-5.885, 1.47, -14.128], [-12.304, 5.399, -14.097], [-1.886, 1.629, -13.962], [-0.138, 5.572, -13.872], [-14.155, 1.272, -13.725], [-3.977, 4.402, -12.158], [-10.044, 2.78, -12.098], [-7.99, 4.187, -12.107], [-5.899, 2.864, -12.04], [-2.075, 2.894, -11.922], [-12.011, 4.223, -11.987], [-14.053, 2.901, -11.921], [-0.056, 4.224, -11.88], [-9.996, 1.401, -10.064], [-5.992, 1.424, -10.049], [-2.041, 1.42, -9.978], [-14.029, 1.419, -9.976], [-7.99, 5.659, -10.091], [-4.015, 5.653, -10.053], [-12.018, 5.684, -10.016], [-0.014, 5.714, -9.966], [-10.003, 2.829, -8.041], [-6.017, 2.829, -8.027], [-2.02, 2.845, -8.001], [-14.026, 2.851, -7.999], [-8.009, 4.264, -8.05], [-4.023, 4.255, -8.027], [-12.01, 4.252, -8.018], [-0.005, 4.253, -7.996], [-12.029, 0.0, -6.015], [-14.034, 1.418, -6.015], [-8.019, 0.0, -6.015], [-10.024, 1.418, -6.015], [-4.01, 0.0, -6.015], [-6.015, 1.418, -6.015], [0.0, 0.0, -6.015], [-2.005, 1.418, -6.015], [-10.024, 2.835, -4.01], [-12.029, 4.253, -4.01], [-6.015, 2.835, -4.01], [-8.019, 4.253, -4.01], [-2.005, 2.835, -4.01], [-4.01, 4.253, -4.01], [-14.034, 2.835, -4.01], [0.0, 4.253, -4.01], [-8.019, 0.0, -2.005], [-10.024, 1.418, -2.005], [-4.01, 0.0, -2.005], [-6.015, 1.418, -2.005], [0.0, 0.0, -2.005], [-2.005, 1.418, -2.005], [-12.029, 0.0, -2.005], [-14.034, 1.418, -2.005], [-6.015, 2.835, 0.0], [-8.019, 4.253, 0.0], [-2.005, 2.835, 0.0], [-4.01, 4.253, 0.0], [-14.034, 2.835, 0.0], [0.0, 4.253, 0.0], [-10.024, 2.835, 0.0], [-12.029, 4.253, 0.0], [-4.01, 0.0, 2.005], [-6.015, 1.418, 2.005], [0.0, 0.0, 2.005], [-2.005, 1.418, 2.005], [-12.029, 0.0, 2.005], [-14.034, 1.418, 2.005], [-8.019, 0.0, 2.005], [-10.024, 1.418, 2.005], [-2.005, 2.835, 4.01], [-4.01, 4.253, 4.01], [-14.034, 2.835, 4.01], [0.0, 4.253, 4.01], [-10.024, 2.835, 4.01], [-12.029, 4.253, 4.01], [-6.015, 2.835, 4.01], [-8.019, 4.253, 4.01], [0.0, 0.0, 6.015], [-2.005, 1.418, 6.015], [-12.029, 0.0, 6.015], [-14.034, 1.418, 6.015], [-8.019, 0.0, 6.015], [-10.024, 1.418, 6.015], [-4.01, 0.0, 6.015], [-6.015, 1.418, 6.015], [-8.026, 4.249, 7.99], [-3.97, 4.25, 7.987], [-0.018, 4.259, 8.033], [-12.057, 4.24, 8.042], [-6.0, 2.878, 7.98], [-10.039, 2.847, 8.013], [-1.994, 2.814, 8.04], [-14.059, 2.818, 8.058], [-8.002, 5.741, 9.926], [-3.934, 5.731, 9.923], [-5.956, 1.386, 9.887], [-0.109, 5.697, 10.025], [-12.012, 5.612, 10.083], [-10.046, 1.387, 9.983], [-14.06, 1.356, 10.087], [-2.03, 1.566, 10.148], [-7.9, 4.107, 11.723], [-5.876, 2.741, 11.872], [-4.125, 4.466, 11.962], [-0.128, 4.304, 12.116], [-9.753, 2.564, 12.092], [-14.601, 2.453, 12.2], [-11.5, 4.422, 12.267], [-2.25, 2.892, 12.418], [-4.776, 5.752, 13.934], [-10.372, 5.751, 13.946], [-15.616, 5.696, 13.975], [-0.48, 2.161, 14.023], [-7.55, 3.631, 14.011], [-12.923, 3.666, 14.05], [-11.174, 2.234, 14.102], [-8.654, 1.559, 14.097], [-3.076, 1.533, 14.163], [-5.781, 2.167, 14.152], [-13.911, 1.571, 14.195], [-1.493, 0.803, 15.511], [-6.928, 0.785, 15.413], [-4.112, 2.976, 15.455], [-5.906, 4.386, 15.449], [-13.963, 5.056, 15.484], [-12.193, 0.837, 15.512], [-8.691, 5.06, 15.482], [-9.568, 2.953, 15.536], [-14.957, 2.942, 15.57], [-11.303, 4.373, 15.646], [-3.318, 5.104, 15.652], [-0.57, 4.403, 15.71], [-5.878, 2.217, 16.944], [-13.853, 1.555, 17.05], [-8.556, 1.561, 17.063], [-0.553, 2.213, 17.12], [-3.227, 1.566, 17.112], [-11.22, 2.219, 17.154], [-2.301, 3.702, 17.08], [-7.592, 3.75, 17.055], [-12.974, 3.742, 17.148], [-4.978, 5.725, 17.089], [-10.284, 5.744, 17.156], [-15.574, 5.765, 17.141], [-4.271, 2.875, 18.662], [-9.526, 2.893, 18.683], [-14.874, 2.858, 18.688], [-0.586, 4.375, 18.613], [-5.97, 4.396, 18.7], [-11.266, 4.382, 18.717], [-1.571, 0.87, 18.662], [-6.881, 0.944, 18.632], [-12.239, 0.903, 18.738], [-3.307, 5.064, 18.663], [-8.584, 5.074, 18.67], [-13.949, 5.069, 18.767], [-3.232, 1.546, 20.248], [-8.528, 1.561, 20.264], [-13.91, 1.54, 20.354], [-2.26, 3.738, 20.228], [-7.618, 3.78, 20.333], [-12.925, 3.706, 20.305], [-5.916, 2.238, 20.294], [-11.189, 2.228, 20.302], [-0.548, 2.234, 20.201], [-4.973, 5.728, 20.282], [-10.226, 5.71, 20.304], [-15.662, 5.693, 20.279]]}}], "notes_on_the_results": {"notes": ["the search could add or remove atoms at the chemical potentials given, as if from a reservoir, and the interface energy includes what that gained; had the two crystals been their only source, with pure elements left over, the same cells would give 1.58 J/m², or less if those elements reacted in turn", "the calculated gap is 0.2 to 0.4 eV narrower than the measured one"]}, "run_times": ["structure search with the learned potential PET-MAD, 5 runs (150 to 214 atoms): 755 to 1,020 s each on 16 vCPUs (AMD EPYC, Intel Xeon).", "r²SCAN relaxation in our DFT code, 2 runs (150 to 154 atoms): 360 to 367 s each on 16 vCPUs (Intel Xeon).", "r²SCAN single point in our DFT code (154 atoms): 1,008 s on 16 vCPUs (AMD EPYC).", "r²SCAN relaxation in our DFT code, 2 runs (206 to 214 atoms): 186 to 457 s each on 60 vCPUs (AMD EPYC).", "r²SCAN single point in our DFT code, 2 runs (206 to 214 atoms): 224 to 367 s each on 60 vCPUs (AMD EPYC).", "r²SCAN single point in our DFT code (150 atoms): 285 s on 16 vCPUs (AMD EPYC)."]}